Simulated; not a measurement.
{"material": "amorphous SiO₂/largely crystalline HfO₂ with an oxide layer of 50% Lu and 50% Nd", "family": "dipole layers between amorphous silica and largely crystalline hafnia", "design": {"dopant": "Lu", "codopant": "Nd", "share": 50}, "added_cations_1e14_per_cm2": {"Lu": 3.63, "Nd": 3.63}, "method": "Learned potentials made this structure. NEP89 quenched the two films, and PET-MAD relaxed them, and then, with every mass set to 25 u, melted the middle of the stack at 5000 K, held it at 3200 K for 4.5 ps, cooled it to 1400 K in 9 ps and then to 100 K, and relaxed it. r²SCAN in our DFT code at 500 eV (PAW, Γ point, dipole correction) then relaxed it for up to 12 steps, towards 0.12 eV/Å. Atoms tagged 0 stayed where the potentials put them, and those tagged 2 moved as one body. The undoped stacks' and crystalline oxides' values were calculated beforehand in our DFT code, with the same PAW files. A threshold shift is the vacuum step of a blank, which is the same stack with a layer of HfO₂, less this stack's. The learned potential is poor for open 4f shells, so it melted La in place of Nd, and only the DFT relaxation tells the two apart. There Nd is trivalent, with its 4f electrons held in the core, so their levels are left out of the gap.", "check_against_measurements": "This method missed its check: for six elements, differences between mean shifts were 0.32 V off, where 0.25 was allowed and predicting no change gives 0.44. That supports a large change's direction, and not its size. The other quantities are unchecked. No measured shift was compared for Lu. No measured shift was compared for Nd.", "limits": "There is no silicon channel, gate metal or fixed charge, and the layer was put at the interface by hand. The potentials have no explicit long-range electrostatics. PET-MAD's energies favour large dipoles more than r²SCAN's do, so it probably exaggerates differences between layers. The slab's free faces can set its gap. The melt's height is fixed by an assumed volume for each oxide, which the added thickness mostly repeats.", "note": "This is one small glass. Its step scatters from glass to glass by 0.6 to 1.2 V, depending on the layer, so only the mean of many is a prediction. A state's shares are as our DFT code divides it among the atoms, and another division would give other shares.", "caution": "Some of these results are doubtful; see the notes after them.", "zero_of_the_shifts": "The blank only adds HfO₂ to HfO₂, which should shift nothing, yet its vacuum step lies 0.26 ± 0.05 V from that of the stack with no layer, for an unknown cause. So the zero of these shifts is unsure by about that much, and those from the blank were mostly more negative than the measured ones.", "threshold_shift_of_all_cells_V": {"mean": -0.295, "standard_error": 0.064, "cells": 128, "mean_from_the_stack_with_no_layer": -0.03}, "r2SCAN": {"vacuum_step_hafnia_less_silica_eV": -1.385, "slab_gap_eV": 4.328, "highest_filled_state_shares": {"O": 0.93, "Si": 0.04, "Hf": 0.0, "Nd": 0.0, "Lu": 0.03}, "lowest_empty_state_shares": {"O": 0.43, "Si": 0.0, "Hf": 0.56, "Nd": 0.01, "Lu": 0.0}, "threshold_shift_V": -0.004, "largest_force_left_eV_per_angstrom": 0.105, "dopants": {"Lu": {"effective_coordination_number": 5.26, "oxygen_bond_angstrom": 2.219, "share_of_its_oxygens_on_Si": 0.42, "share_of_its_oxygens_on_Hf": 0.47}, "Nd": {"effective_coordination_number": 5.07, "oxygen_bond_angstrom": 2.354, "share_of_its_oxygens_on_Si": 0.59, "share_of_its_oxygens_on_Hf": 0.45}}, "Si_O_Si_bridges": 40, "oxygens_on_one_Si": 16, "O_O_bonds": 0}, "structure_from_the_learned_potentials": {"cell_angstrom": [10.5, 10.5, 29.0], "elements": "O O O Si O O Si Si O O O O O O Si O O Si Si O O O Si O O Si Si Si Si O O O Si Si O O O O O O O O O Si O Si O O O O O O Si Si Si O Si O Si O Si O O Si O Si Si O O O O O O O Hf O O O Hf O O O Hf O O O O Hf Hf Hf O Hf Hf Hf O Hf Hf O Hf O Hf Hf O O O Hf Hf O O O O O Hf O O O Hf O O O Hf Hf O Hf O Hf Hf O O O O O O O O O Hf O O O O O O O O Nd O O O O Nd O Nd O Lu Lu Lu O O Lu O Nd O O", "tags": "00101011101100111000011000001111010101111000110011001100011111110000110021212221121112122211212111211121221221111212221222212111111222112222121211111111111111111111", "positions_angstrom": [[1.993, 1.491, 8.753], [4.124, 2.274, 7.356], [2.091, 6.639, 17.664], [9.264, 4.665, 5.832], [8.974, 9.404, 10.232], [5.684, 2.677, 5.325], [4.663, 10.081, 9.408], [3.707, 3.589, 11.219], [1.199, 1.218, 16.276], [8.797, 4.752, 7.387], [8.98, 5.771, 13.788], [1.178, 5.687, 9.387], [2.145, 7.383, 7.817], [10.11, 0.345, 8.509], [6.105, 5.196, 10.576], [0.878, 8.723, 15.181], [5.161, 6.473, 10.438], [0.971, 0.713, 7.746], [4.201, 2.12, 5.751], [4.209, 0.537, 5.388], [8.827, 8.846, 5.842], [3.446, 3.522, 9.616], [8.636, 10.496, 9.102], [0.707, 1.694, 6.463], [6.186, 9.282, 5.821], [2.077, 8.446, 6.584], [9.853, 7.606, 6.152], [4.667, 9.713, 6.209], [6.389, 0.596, 10.723], [6.818, 7.09, 13.73], [7.752, 1.071, 9.95], [6.669, 4.648, 9.125], [0.854, 7.152, 8.781], [9.766, 3.432, 10.924], [7.365, 2.613, 7.456], [5.242, 4.052, 11.377], [4.688, 10.034, 7.798], [3.404, 9.379, 10.097], [8.876, 7.519, 11.862], [0.611, 7.986, 10.193], [6.268, 0.865, 12.28], [10.065, 7.369, 7.778], [2.804, 2.816, 5.178], [7.881, 3.848, 8.373], [4.97, 1.125, 9.974], [7.571, 2.374, 16.429], [1.689, 9.894, 7.188], [1.978, 3.761, 7.455], [0.811, 3.189, 10.362], [7.35, 5.462, 11.616], [3.549, 8.567, 5.908], [7.71, 10.076, 7.845], [5.723, 8.257, 14.211], [1.232, 4.734, 10.673], [2.926, 2.761, 8.324], [8.186, 3.61, 5.159], [1.425, 3.113, 6.069], [6.054, 9.544, 10.164], [1.218, 8.731, 13.564], [8.736, 1.154, 16.334], [8.012, 6.455, 12.695], [9.198, 2.497, 12.049], [0.764, 3.264, 14.216], [9.909, 8.548, 11.196], [9.304, 6.249, 5.415], [7.235, 2.443, 5.833], [7.643, 9.903, 6.234], [7.726, 0.898, 5.543], [8.87, 3.494, 9.601], [3.335, 2.389, 12.172], [0.268, 4.088, 5.499], [0.856, 7.983, 5.6], [8.29, 4.803, 23.788], [7.09, 4.626, 19.998], [1.745, 3.05, 23.412], [7.46, 3.366, 17.755], [8.287, 1.304, 23.784], [0.274, 10.051, 22.027], [9.66, 8.3, 22.314], [5.476, 4.999, 16.38], [0.074, 9.332, 12.49], [0.272, 3.052, 22.025], [2.887, 10.162, 19.614], [7.065, 1.436, 19.761], [7.243, 6.314, 18.118], [2.997, 10.058, 21.829], [3.648, 8.341, 20.126], [1.746, 10.051, 23.415], [1.746, 6.55, 23.408], [6.997, 6.55, 23.416], [8.982, 8.308, 20.214], [2.983, 3.15, 19.53], [4.412, 8.303, 22.311], [0.291, 1.095, 18.029], [3.04, 8.303, 23.781], [8.278, 10.152, 19.75], [8.434, 6.371, 19.702], [6.446, 9.383, 15.12], [6.993, 3.05, 23.413], [4.077, 10.363, 18.011], [8.426, 3.073, 19.67], [5.783, 4.826, 18.486], [0.597, 1.302, 23.841], [2.242, 3.636, 17.564], [3.04, 4.8, 23.779], [9.66, 1.301, 22.313], [7.71, 9.803, 16.606], [5.849, 8.305, 23.841], [5.522, 3.05, 22.023], [6.798, 9.775, 18.381], [9.447, 9.99, 18.056], [10.352, 4.934, 11.586], [5.526, 1.162, 18.505], [2.999, 6.552, 21.825], [3.742, 1.312, 14.912], [5.525, 6.553, 22.026], [4.407, 1.3, 22.313], [0.599, 4.804, 23.838], [1.754, 1.482, 19.386], [8.248, 10.051, 21.83], [6.995, 10.051, 23.413], [9.658, 4.801, 22.314], [8.29, 8.301, 23.786], [3.828, 6.101, 16.294], [0.599, 8.298, 23.839], [3.061, 6.461, 19.592], [0.584, 4.84, 18.012], [10.04, 3.032, 18.202], [9.587, 4.721, 20.179], [9.556, 1.24, 20.108], [2.684, 5.062, 15.079], [8.247, 6.551, 21.83], [0.274, 6.55, 22.019], [5.848, 4.801, 23.838], [4.184, 1.263, 20.181], [10.028, 6.553, 18.5], [4.411, 4.801, 22.309], [5.846, 1.3, 23.839], [2.993, 3.047, 21.826], [3.039, 1.303, 23.789], [4.287, 4.824, 20.145], [8.244, 3.055, 21.829], [1.774, 4.844, 19.741], [5.526, 10.052, 22.02], [10.425, 5.444, 16.15], [2.932, 9.989, 15.935], [4.558, 7.622, 15.232], [1.544, 7.212, 13.096], [4.706, 3.011, 18.363], [8.675, 8.128, 16.289], [9.654, 1.826, 14.063], [4.526, 6.416, 18.252], [7.937, 5.753, 15.905], [2.483, 9.742, 13.438], [4.214, 0.661, 12.925], [0.656, 5.4, 14.077], [2.439, 2.921, 15.486], [2.615, 4.89, 11.538], [4.942, 8.872, 12.964], [0.155, 8.103, 17.196], [7.943, 3.272, 15.162], [3.571, 7.622, 11.469], [6.316, 1.341, 16.613], [1.49, 9.647, 18.201]]}, "structure_after_r2SCAN": {"cell_angstrom": [10.5, 10.5, 29.0], "elements": "O O O Si O O Si Si O O O O O O Si O O Si Si O O O Si O O Si Si Si Si O O O Si Si O O O O O O O O O Si O Si O O O O O O Si Si Si O Si O Si O Si O O Si O Si Si O O O O O O O Hf O O O Hf O O O Hf O O O O Hf Hf Hf O Hf Hf Hf O Hf Hf O Hf O Hf Hf O O O Hf Hf O O O O O Hf O O O Hf O O O Hf Hf O Hf O Hf Hf O O O O O O O O O Hf O O O O O O O O Nd O O O O Nd O Nd O Lu Lu Lu O O Lu O Nd O O", "tags": "00101011101100111000011000001111010101111000110011001100011111110000110021212221121112122211212111211121221221111212221222212111111222112222121211111111111111111111", "positions_angstrom": [[1.993, 1.491, 8.753], [4.124, 2.274, 7.356], [2.304, 6.224, 17.275], [9.264, 4.665, 5.832], [8.939, 9.51, 10.28], [5.684, 2.677, 5.325], [4.707, 10.038, 9.4], [3.738, 3.5, 11.23], [1.348, 0.83, 15.816], [8.797, 4.752, 7.387], [9.128, 5.675, 13.556], [1.238, 5.734, 9.443], [2.145, 7.383, 7.817], [10.11, 0.345, 8.509], [6.112, 5.089, 10.535], [1.024, 8.372, 14.932], [5.19, 6.374, 10.445], [0.971, 0.713, 7.746], [4.201, 2.12, 5.751], [4.209, 0.537, 5.388], [8.827, 8.846, 5.842], [3.492, 3.48, 9.618], [8.629, 10.537, 9.081], [0.707, 1.694, 6.463], [6.186, 9.282, 5.821], [2.077, 8.446, 6.584], [9.853, 7.606, 6.152], [4.667, 9.713, 6.209], [6.453, 0.558, 10.678], [6.847, 6.773, 13.519], [7.73, 1.144, 9.862], [6.615, 4.586, 9.057], [0.854, 7.152, 8.781], [9.856, 3.267, 10.816], [7.365, 2.613, 7.456], [5.272, 3.955, 11.378], [4.688, 10.034, 7.798], [3.469, 9.361, 10.142], [8.836, 7.408, 11.627], [0.589, 8.06, 10.123], [6.346, 0.707, 12.244], [10.065, 7.369, 7.778], [2.804, 2.816, 5.178], [7.881, 3.848, 8.373], [4.956, 1.066, 10.054], [7.779, 1.978, 15.995], [1.689, 9.894, 7.188], [1.978, 3.761, 7.455], [0.871, 3.162, 10.148], [7.457, 5.252, 11.451], [3.549, 8.567, 5.908], [7.71, 10.076, 7.845], [5.784, 7.978, 13.928], [1.273, 4.657, 10.621], [2.926, 2.761, 8.324], [8.186, 3.61, 5.159], [1.425, 3.113, 6.069], [6.145, 9.536, 10.044], [1.239, 8.471, 13.326], [8.941, 0.753, 15.934], [8.093, 6.284, 12.496], [9.434, 2.149, 11.82], [0.899, 2.997, 13.958], [9.854, 8.526, 11.115], [9.304, 6.249, 5.415], [7.235, 2.443, 5.833], [7.643, 9.903, 6.234], [7.726, 0.898, 5.543], [8.879, 3.488, 9.578], [3.359, 2.31, 12.202], [0.268, 4.088, 5.499], [0.856, 7.983, 5.6], [8.436, 4.341, 23.348], [7.257, 4.176, 19.583], [1.892, 2.589, 22.972], [7.659, 2.986, 17.308], [8.434, 0.842, 23.344], [0.42, 9.59, 21.587], [9.807, 7.839, 21.874], [5.65, 4.658, 15.951], [-0.009, 9.207, 12.488], [0.418, 2.591, 21.585], [3.068, 9.716, 19.167], [7.233, 1.0, 19.296], [7.466, 5.86, 17.709], [3.143, 9.596, 21.389], [3.823, 7.895, 19.703], [1.893, 9.59, 22.974], [1.893, 6.088, 22.968], [7.143, 6.089, 22.976], [9.123, 7.872, 19.788], [3.168, 2.705, 19.076], [4.559, 7.841, 21.871], [0.469, 0.654, 17.584], [3.187, 7.842, 23.34], [8.443, 9.714, 19.31], [8.627, 5.93, 19.288], [6.576, 9.071, 14.787], [7.14, 2.589, 22.973], [4.258, 9.896, 17.564], [8.58, 2.622, 19.227], [5.962, 4.386, 18.068], [0.744, 0.84, 23.4], [2.405, 3.218, 17.142], [3.187, 4.339, 23.339], [9.806, 0.84, 21.873], [7.918, 9.377, 16.192], [5.996, 7.843, 23.401], [5.669, 2.588, 21.583], [6.969, 9.344, 17.94], [9.629, 9.551, 17.641], [10.408, 4.734, 11.562], [5.7, 0.707, 18.036], [3.145, 6.091, 21.385], [3.903, 0.885, 14.59], [5.671, 6.091, 21.586], [4.554, 0.839, 21.873], [0.746, 4.342, 23.398], [1.944, 1.039, 18.932], [8.394, 9.59, 21.39], [7.142, 9.59, 22.973], [9.805, 4.34, 21.873], [8.437, 7.84, 23.346], [3.99, 5.772, 15.935], [0.746, 7.837, 23.399], [3.237, 6.017, 19.169], [0.725, 4.384, 17.674], [10.211, 2.574, 17.779], [9.764, 4.241, 19.736], [9.72, 0.793, 19.683], [2.85, 4.772, 14.7], [8.393, 6.09, 21.39], [0.421, 6.089, 21.579], [5.995, 4.34, 23.398], [4.369, 0.8, 19.732], [10.325, 6.144, 18.281], [4.558, 4.339, 21.869], [5.993, 0.839, 23.399], [3.14, 2.585, 21.386], [3.186, 0.841, 23.349], [4.462, 4.36, 19.712], [8.391, 2.593, 21.389], [1.96, 4.381, 19.344], [5.673, 9.591, 21.58], [10.524, 5.153, 15.888], [3.041, 9.602, 15.586], [4.581, 7.401, 14.943], [1.506, 6.992, 12.738], [4.892, 2.571, 17.911], [8.806, 7.671, 15.93], [9.948, 1.414, 13.804], [4.744, 6.001, 17.882], [8.035, 5.296, 15.524], [2.525, 9.423, 13.114], [4.233, 0.384, 12.565], [0.776, 5.113, 13.825], [2.673, 2.577, 15.024], [2.63, 4.781, 11.534], [5.011, 8.598, 12.683], [0.288, 7.62, 16.854], [8.209, 2.891, 14.757], [3.51, 7.477, 11.334], [6.516, 0.973, 16.187], [1.669, 9.22, 17.762]]}, "notes_on_the_results": {"known_limit": "Where our DFT code holds a lanthanide's 4f shell in the core, it uses pslibrary's PAW files with an added f projector. That projector was set by agreement with VASP, so a repeat in VASP isn't wholly independent. "}, "run_times": ["melt and quench of 2 cells with the learned potential PET-MAD, 64 runs (164 atoms): 2,451 to 6,297 s each on 4 vCPUs (AMD EPYC, Intel Xeon).", "r²SCAN relaxation in our DFT code, 128 runs (164 atoms): 128 to 1,250 s each on 16 vCPUs (AMD EPYC, Intel Xeon).", "HSE06 single point in our DFT code, 4 runs (164 atoms): 422 to 1,020 s each on 16 vCPUs (AMD EPYC, Intel Xeon)."]}